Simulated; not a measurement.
{"formula": "ZrRhIr", "space_group": "P6_3/mmc", "property": "electric field gradients and quadrupole couplings", "method": {"name": "r²SCAN", "program": "dft", "known_error": "These runs use's own PAW data, which differ from the ground state's."}, "notes": ["The gradients are for atoms at rest. Vzz is the tensor's principal value of largest size. A coupling is the size of eQVzz/h, for the isotope's tabulated quadrupole moment Q (Stone, IAEA, INDC(NDS)-0833, 2021).", "Spin–orbit coupling is left out, which can move the gradients at and beside Ir. In our tests it moved some heavy elements' by next to nothing, and Bi's in Bi₂Se₃ by over half."], "caution": "Some of these results are doubtful; see the notes after them.", "values": {"sites": {"Zr": {"Vzz_1e21_V_per_m2": 3.15, "asymmetry": 0.0, "isotope": "91Zr", "quadrupole_coupling_size_MHz": 13.4, "highest_NQR_line_MHz": 4.02}, "Rh": {"Vzz_1e21_V_per_m2": 12.2, "asymmetry": 0.0}, "Ir": {"Vzz_1e21_V_per_m2": -8.53, "asymmetry": 0.0, "Vzz_axis": "along c (towards a neighbouring Ir)", "isotope": "191Ir", "quadrupole_coupling_size_MHz": 168, "highest_NQR_line_MHz": 84.2}}}, "structure": {"cell": {"a": 4.493, "c": 5.523}, "sites": [["Zr", "2c", "1/3", "2/3", 0.25], ["Rh", "2d", "1/3", "2/3", 0.75], ["Ir", "2a", 0, 0, 0]], "relaxed_in": "r²SCAN", "starting_structure": "a calculated one from the Alexandria database"}, "ground_state": {"method": "r²SCAN", "program": "dft", "energy_above_hull_meV_per_atom": 57, "magnetic_order": "none"}, "notes_on_the_results": {"notes": ["By Löwdin's projections in the DFT code, Ir's d orbitals hold 8.01 electrons, and dxy + dx²−y² − (dxz + dyz)/2 − dz² is +0.10, with z along the axis of Vzz. These counts move charge from anions to cations, so they compare only between sites with like neighbours, and to about 0.03 electron. A positive imbalance makes Vzz more positive, but uneven p orbitals, which aren't counted, often outweigh it.", "The gradient at Ir is less sure than the known error says.", "At Zr and Rh, a coarser mesh of k-points may change the gradient by up to a quarter, or by 0.04 × 10²¹ V/m² where it is small."]}, "run_times": {"this_property": ["r²SCAN single point with electric field gradients (6 atoms, 4,860 k-points): 65 s on 4 vCPUs (Intel Xeon).", "r²SCAN single point with electric field gradients on a coarser k-mesh as a check (6 atoms, 2,352 k-points): 33 s on 4 vCPUs (Intel Xeon).", "r²SCAN single point (6 atoms, 1,089 k-points): 15 s on 4 vCPUs (Intel Xeon).", "Together these used 7.5 vCPU-minutes."]}}